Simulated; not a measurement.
{"formula": "As2Se3", "space_group": "C2/m", "property": "a dopant's or impurity's charge states, levels and formation energy", "of": {"defect": "Ag on As's site", "site": ["As", "4i", 0.2954, 0, 0.8623]}, "series": ["Guests on As's site in As2Se3 (C2/m)", "Ag on As's site in different crystals"], "results": {"r²SCAN+rVV10": {"method": {"name": "r²SCAN+rVV10 supercell at one k-point, searched from several starting structures in PBEsol, corrected for its size, and set against HSE06's band edges, with the energies of the states that are stable or nearly so from a larger supercell of 100 atoms at four k-points", "program": "VASP 6.6.1 for the supercells and the alignment of the band edges, and our DFT code for the host's permittivities, gap in HSE06 and competing phases, with our own scripts for the search, the relaxations and the size correction", "known_error": "As it's run here, against 33 measured levels of 4d and 5d metals on a site (21 in Si or Ge), this method was 0.18 eV off on average, or 14% of the gap (35% at worst), and mostly too high, where guessing mid-gap is 26% off. Any that it didn't find in the gap (5) count as at its edge. That passed our mark. For impurities of all sorts it missed our pass mark in Ge, since it lacked over a fifth of the levels and it often mistook the change from one guest to another: 29 levels were 24% of the gap off on average, and mostly too high. The tests of the method as it's run here weren't blind: the calculation, and our rules for which values count, were refined after results on those cases had been seen, though nothing was fitted to them. Formation energies were checked only for 8 interstitial 3d metals in Si, and were 0.43 eV (16%) from measured ones on average, and mostly too low.", "formation_energies": "They are VASP's, all lowered by 0.02 eV, which is our DFT code's difference from it on single points at a charge of −2, each with its own elements. That is because VASP's PAW files here are lighter."}, "values": {"host_band_gap_in_HSE06_eV": 1.06, "stable_charges": [0, -1, -2, -4], "further_charges_may_be_stable": true, "transition_levels": [{"charges": "0/-1", "above_valence_band_eV": 0.24, "below_conduction_band_eV": 0.82}, {"charges": "-1/-2", "above_valence_band_eV": 0.28, "below_conduction_band_eV": 0.79}, {"charges": "-2/-4", "above_valence_band_eV": 0.93}], "formation_energy_with_fermi_level_at_valence_band_top_eV": {"0": 1.02, "-1": 1.26, "-2": 1.54, "-4": 3.4}, "formation_energy_with_fermi_level_in_mid_gap_eV": 0.48, "growth_for_these_energies": {"favours_the_defect": "most", "chemical_potentials_from_elements_at_0_K_eV": {"Ag": -0.26, "As": -0.31}, "in_equilibrium_with": ["solid AgSe₂ (structure by analogy)", "solid AgAsSe₂ (structure by analogy)"]}, "unpaired_electrons": {"0": null, "-1": 1, "-2": 0, "-4": 0}}, "bader_charges": {"method": "Bader's partition of r²SCAN+rVV10's density in our DFT code, on VASP's structures and spins, in units of e. They are usually much smaller than formal charges.", "by_the_cell's_charge": {"0": {"guest": 0.44, "atom_that_it_replaces": 0.66, "nearest_neighbours": [{"element": "Se", "count": 6, "mean_charge": -0.39, "in_the_perfect_crystal": -0.4}]}, "−1": {"guest": 0.4, "atom_that_it_replaces": 0.66, "nearest_neighbours": [{"element": "Se", "count": 6, "mean_charge": -0.42, "in_the_perfect_crystal": -0.4}]}, "−2": {"guest": 0.33, "atom_that_it_replaces": 0.66, "nearest_neighbours": [{"element": "Se", "count": 4, "mean_charge": -0.46, "in_the_perfect_crystal": -0.39}]}, "−4": {"guest": 0.32, "atom_that_it_replaces": 0.66, "nearest_neighbours": [{"element": "Se", "count": 6, "mean_charge": -0.51, "in_the_perfect_crystal": -0.4}]}}}, "second_code": {"method": "Our DFT code repeated the stable states in r²SCAN+rVV10 as single points on VASP's structures and spins, with its own PAW files and its own energies of the elements. It then searched each for a lower electronic state, with the spin free and the atoms held. The structures, the band edges, any change in a larger supercell and any hydrogen-like estimate are taken from the first calculation, so those aren't checked.", "levels_above_valence_band": {"(0/−1)": {"VASP_eV": 0.24, "dft_eV": 0.24, "difference_as_percent_of_the_gap": -0.3}, "(−1/−2)": {"VASP_eV": 0.28, "dft_eV": 0.27, "difference_as_percent_of_the_gap": -0.6}, "(−2/−4)": {"VASP_eV": 0.93, "dft_eV": 0.93, "difference_as_percent_of_the_gap": 0.0}}, "formation_energy_from_the_elements_in_mid_gap": {"VASP_eV": 0.54, "dft_eV": 0.53, "difference_as_percent": -3.3}, "search_by_charge": {"0": "It found no state more than 0.05 eV lower.", "−1": "It found no state more than 0.05 eV lower.", "−2": "It found no state more than 0.05 eV lower.", "−4": "It found no state more than 0.05 eV lower."}}}, "HSE06": {"method": {"name": "HSE06 supercell at one k-point, with the atoms relaxed from where r²SCAN+rVV10 left them after a search in PBEsol, and corrected for its size, with r²SCAN+rVV10's changes of energy in a larger supercell of 100 atoms at four k-points", "program": "Our DFT code, after the semilocal runs in VASP 6.6.1, with our own scripts for the search, the relaxations and the size correction", "known_error": "As it's run here, against 33 measured levels of 4d and 5d metals on a site (21 in Si or Ge), this method was 0.12 eV off on average, or 10% of the gap (32% at worst), and mostly too high, where guessing mid-gap is 26% off. Any that it didn't find in the gap (6) count as at its edge. That passed our mark. For impurities of all sorts it missed our pass mark in Ge, since it lacked over a fifth of the levels and it often mistook the change from one guest to another: 30 levels were 24% of the gap off on average, and mostly too high. The tests of the method as it's run here weren't blind: the calculation, and our rules for which values count, were refined after results on those cases had been seen, though nothing was fitted to them."}, "values": {"host_band_gap_eV": 1.02, "stable_charges": [0, -1, -2, -4], "further_charges_may_be_stable": true, "transition_levels": [{"charges": "0/-1", "above_valence_band_eV": 0.08, "below_conduction_band_eV": 0.94, "doubt": "Its hole may be widely spread, which in so small a cell makes it too deep"}, {"charges": "-1/-2", "above_valence_band_eV": 0.21, "below_conduction_band_eV": 0.81, "doubt": "Its hole may be widely spread, which in so small a cell makes it too deep"}, {"charges": "-2/-4", "above_valence_band_eV": 0.99, "below_conduction_band_eV": 0.03}]}}, "DD-RSH-CAM": {"method": {"name": "DD-RSH-CAM supercell at one k-point, with the atoms relaxed from where r²SCAN+rVV10 left them after a search in PBEsol, and corrected for its size, with r²SCAN+rVV10's changes of energy in a larger supercell of 100 atoms at four k-points", "program": "Our DFT code, after the semilocal runs in VASP 6.6.1, with our own scripts for the search, the relaxations and the size correction", "known_error": "As it's run here, against 31 measured levels of 4d and 5d metals on a site (21 in Si or Ge), this method was 0.17 eV off on average, or 13% of the gap (32% at worst), and mostly too high, where guessing mid-gap is 25% off. Any that it didn't find in the gap (6) count as at its edge. That passed our mark. It gave no value for 2 more. For impurities of all sorts it missed our pass mark in Ge, since it lacked over a fifth of the levels and it often mistook the change from one guest to another: 30 levels were 23% of the gap off on average, and mostly too high. The tests of the method as it's run here weren't blind: the calculation, and our rules for which values count, were refined after results on those cases had been seen, though nothing was fitted to them."}, "values": {"host_band_gap_eV": 0.94, "stable_charges": [0, -1, -2, -4], "further_charges_may_be_stable": true, "transition_levels": [{"charges": "0/-1", "above_valence_band_eV": 0.06, "below_conduction_band_eV": 0.87, "doubt": "Its hole may be widely spread, which in so small a cell makes it too deep"}, {"charges": "-1/-2", "above_valence_band_eV": 0.24, "below_conduction_band_eV": 0.69, "doubt": "Its hole may be widely spread, which in so small a cell makes it too deep"}, {"charges": "-2/-4", "above_valence_band_eV": 0.92, "below_conduction_band_eV": 0.01}]}}}, "formation_energy_from_the_elements_in_mid_gap": {"about": "The guest comes from its element at 0 K, and any atom that it replaces returns to its own, so no compound limits their chemical potentials. The Fermi level is in the middle of HSE06's gap, and each method has its own lowest charge there. The elements have r²SCAN's structures and magnetic orders in each method, but for weak moments and moves worth under 0.05 eV, and any change that r²SCAN found in a larger supercell is added in each. Unless it's noted otherwise, the r²SCAN and rev-vdW-DF2 values are VASP's, shifted by our DFT code's difference from it on single points in r²SCAN. The HSE06 value comes from the same code and supercells as its levels, with no dispersion forces. The rev-vdW-DF2 value comes from single points in VASP on r²SCAN's structures and spins, at each charge within 0.5 eV of the lowest in r²SCAN. HSE06's and rev-vdW-DF2's formation energies haven't been checked against measurements.", "r²SCAN+rVV10": {"program": "VASP, shifted towards our DFT code", "charge": -2, "energy_eV": 0.53}, "HSE06": {"program": "our DFT code", "charge": -2, "energy_eV": 0.32, "by_charge_with_fermi_level_at_valence_band_top_eV": {"0": 1.06, "−1": 1.14, "−2": 1.34, "−4": 3.33}}, "rev-vdW-DF2": {"program": "VASP, shifted towards our DFT code", "charge": -2, "energy_eV": 0.87}, "agreement": {"on_the_sign": "they agree", "spread_eV": 0.55, "spread_as_percent_of_the_mean_size": 96}}, "explaining_quantities": {"about": "These are for the first supercell, and the charges that came out stable, except those whose energy is only an estimate. Each functional relaxes from the last one's structure, and stops once it's predicted to gain under 8 meV more (16 in r²SCAN, after its first step), so distances may be a few hundredths of an Å off its own minimum, or still the last one's. One k-point can split bonds that should be equal, by as much as 6% for a soft centre in a narrow gap, and so a splitting of that size doesn't show a real distortion. A guest's move off its site may be false too. Orbitals are Kohn–Sham ones at the supercell's one k-point, which misses the band edges, and count from that functional's own valence-band top with no correction for the cell's charge, so they aren't transition levels. The nearest atoms needn't all be bonded.", "host_band_edges_on_r²SCAN+rVV10's_structure_with_the_mean_potentials_aligned": {"r²SCAN+rVV10": {"valence_band_top_eV": 0.0, "conduction_band_bottom_eV": 0.74}, "HSE06": {"valence_band_top_eV": -0.15, "conduction_band_bottom_eV": 0.91}}, "host_static_permittivity_in_r²SCAN_principal_values": [13.2, 77.5, 100.7], "r²SCAN+rVV10": {"moments_and_shares": "within VASP's atomic spheres", "nearest_atoms_of_the_replaced_atom_Å": {"Se": [2.53, 2.61, 2.61, 2.76, 2.76, 2.83]}, "by_charge": {"0": {"is_settled": false, "nearest_atoms_Å": {"Se": [2.65, 2.68, 2.74, 2.74, 2.77, 2.77]}, "guest_off_its_site_Å": 0.1, "largest_move_of_a_host_atom_Å": 0.2, "the_cell's_moment_μB": 2, "moment_on_the_guest_μB": 0.26, "highest_filled_orbital": {"eV": -0.06}, "lowest_empty_orbital": {"eV": 0.14, "percent_on_the_guest": 19}}, "-1": {"nearest_atoms_Å": {"Se": [2.57, 2.63, 2.73, 2.73, 2.96, 2.96]}, "guest_off_its_site_Å": 0.18, "largest_move_of_a_host_atom_Å": 0.24, "the_cell's_moment_μB": 1, "highest_filled_orbital": {"eV": 0.02}, "lowest_empty_orbital": {"eV": 0.24, "percent_on_the_guest": 23}}, "-2": {"nearest_atoms_Å": {"Se": [2.6, 2.62, 2.63, 2.85, 3.18, 3.19]}, "guest_off_its_site_Å": 0.5, "largest_move_of_a_host_atom_Å": 0.35, "the_cell's_moment_μB": 0, "highest_filled_orbital": {"eV": 0.03, "percent_on_the_guest": 20}, "lowest_empty_orbital": {"eV": 1.08, "percent_on_the_guest": 0}}, "-4": {"nearest_atoms_Å": {"Se": [2.61, 2.62, 2.68, 2.99, 3.03, 3.15]}, "guest_off_its_site_Å": 0.53, "largest_move_of_a_host_atom_Å": 0.77, "the_cell's_moment_μB": 0, "highest_filled_orbital": {"eV": 0.16, "percent_on_the_guest": 2}, "lowest_empty_orbital": {"eV": 1.13, "percent_on_the_guest": 0}}}}, "HSE06": {"moments_and_shares": "Hirshfeld's and Voronoi's, in our DFT code", "nearest_atoms_of_the_replaced_atom_Å": {"Se": [2.51, 2.6, 2.6, 2.76, 2.76, 2.83]}, "by_charge": {"0": {"nearest_atoms_Å": {"Se": [2.64, 2.65, 2.74, 2.74, 2.77, 2.78]}, "guest_off_its_site_Å": 0.12, "largest_move_of_a_host_atom_Å": 0.22, "the_cell's_moment_μB": 2, "moment_on_the_guest_μB": 0.27, "highest_filled_orbital": {"eV": -0.14, "percent_on_the_guest": 4}, "lowest_empty_orbital": {"eV": 0.36, "percent_on_the_guest": 12}}, "-1": {"nearest_atoms_Å": {"Se": [2.57, 2.61, 2.76, 2.76, 2.97, 2.98]}, "guest_off_its_site_Å": 0.06, "largest_move_of_a_host_atom_Å": 0.38, "the_cell's_moment_μB": 1, "moment_on_the_guest_μB": 0.14, "highest_filled_orbital": {"eV": -0.1, "percent_on_the_guest": 6}, "lowest_empty_orbital": {"eV": 0.39, "percent_on_the_guest": 14}}, "-2": {"nearest_atoms_Å": {"Se": [2.58, 2.63, 2.63, 2.9, 3.29, 3.29]}, "guest_off_its_site_Å": 0.57, "largest_move_of_a_host_atom_Å": 0.47, "the_cell's_moment_μB": 0, "highest_filled_orbital": {"eV": -0.14, "percent_on_the_guest": 5}, "lowest_empty_orbital": {"eV": 1.44, "percent_on_the_guest": 0}}, "-4": {"nearest_atoms_Å": {"Se": [2.6, 2.63, 2.69, 3.07, 3.07, 3.26]}, "guest_off_its_site_Å": 0.66, "largest_move_of_a_host_atom_Å": 0.86, "the_cell's_moment_μB": 0, "highest_filled_orbital": {"eV": 0.08, "percent_on_the_guest": 1}, "lowest_empty_orbital": {"eV": 1.53, "percent_on_the_guest": 0}}}}, "DD-RSH-CAM": {"moments_and_shares": "Hirshfeld's and Voronoi's, in our DFT code", "nearest_atoms_of_the_replaced_atom_Å": {"Se": [2.52, 2.6, 2.6, 2.76, 2.76, 2.82]}, "by_charge": {"0": {"nearest_atoms_Å": {"Se": [2.62, 2.65, 2.79, 2.79, 2.89, 2.89]}, "guest_off_its_site_Å": 0.06, "the_cell's_moment_μB": 2, "moment_on_the_guest_μB": 0.17, "highest_filled_orbital": {"eV": -0.1, "percent_on_the_guest": 4}, "lowest_empty_orbital": {"eV": 0.19, "percent_on_the_guest": 5}}, "-1": {"nearest_atoms_Å": {"Se": [2.6, 2.66, 2.76, 2.76, 3.0, 3.0]}, "guest_off_its_site_Å": 0.05, "largest_move_of_a_host_atom_Å": 0.34, "the_cell's_moment_μB": 1, "moment_on_the_guest_μB": 0.1, "highest_filled_orbital": {"eV": -0.1, "percent_on_the_guest": 5}, "lowest_empty_orbital": {"eV": 0.31, "percent_on_the_guest": 10}}, "-2": {"nearest_atoms_Å": {"Se": [2.63, 2.65, 2.65, 2.88, 3.19, 3.2]}, "guest_off_its_site_Å": 0.5, "largest_move_of_a_host_atom_Å": 0.37, "the_cell's_moment_μB": 0, "highest_filled_orbital": {"eV": -0.12, "percent_on_the_guest": 5}, "lowest_empty_orbital": {"eV": 1.35, "percent_on_the_guest": 0}}, "-4": {"nearest_atoms_Å": {"Se": [2.63, 2.65, 2.7, 3.0, 3.04, 3.16]}, "guest_off_its_site_Å": 0.54, "largest_move_of_a_host_atom_Å": 0.82, "the_cell's_moment_μB": 0, "highest_filled_orbital": {"eV": 0.11, "percent_on_the_guest": 1}, "lowest_empty_orbital": {"eV": 1.41, "percent_on_the_guest": 0}}}}}, "structure": {"host": {"relaxed_in": "r²SCAN+rVV10", "relaxed_by": "our DFT code", "cell": {"a": 13.681, "b": 3.733, "c": 9.505, "beta": 94.74}, "sites": [["As", "4i", 0.1153, 0, 0.4327], ["As", "4i", 0.2954, 0, 0.8623], ["Se", "4i", 0.131, 0, 0.966], ["Se", "4i", 0.2728, 0, 0.3345], ["Se", "4i", 0.4666, 0, 0.7111]], "starting_structure": "a measured one from the Crystallography Open Database"}, "defect_in_r²SCAN+rVV10": {"supercell_vectors_Å": [[-0.808, 0.0, 9.471], [6.841, -9.333, 0.016], [6.841, 9.333, 0.016]], "the_16_nearest_atoms_from_the_guest_by_charge_Å": {"0, not settled": [["Se", 2.26, 0.0, -1.4], ["Se", -2.39, 0.0, 1.21], ["Se", 0.86, -1.91, 1.76], ["Se", 0.86, 1.91, 1.76], ["Se", -0.82, -1.88, -1.85], ["Se", -0.82, 1.88, -1.85], ["As", -1.49, -1.84, 2.71], ["As", -1.49, 1.84, 2.71], ["As", 1.4, -1.92, -2.79], ["As", 1.4, 1.92, -2.79], ["As", 0.0, 3.74, 0.17], ["As", 0.01, -3.74, 0.17], ["As", -2.12, 0.0, -3.96], ["Se", -2.35, 3.71, 1.08], ["Se", -2.35, -3.71, 1.08], ["Se", 2.41, 3.7, -1.34]], "-1": [["Se", 2.07, 0.0, -1.52], ["Se", -2.4, 0.0, 1.08], ["Se", 0.75, -2.0, 1.69], ["Se", 0.75, 2.01, 1.69], ["Se", -0.99, -1.91, -2.03], ["Se", -0.99, 1.91, -2.03], ["As", -1.58, -1.84, 2.62], ["As", -1.58, 1.85, 2.62], ["As", 1.22, -1.92, -2.93], ["As", 1.22, 1.93, -2.93], ["As", -0.13, -3.76, 0.11], ["As", -0.13, 3.76, 0.11], ["Se", -0.78, 0.0, 4.48], ["Se", -2.5, -3.69, 1.0], ["Se", -2.5, 3.7, 1.0], ["Se", 2.26, -3.7, -1.46]], "-2": [["Se", 1.86, 0.0, -1.82], ["Se", 0.45, -2.06, 1.56], ["Se", 0.46, 2.08, 1.54], ["Se", -2.72, 0.01, 0.86], ["Se", -1.23, -1.86, -2.27], ["Se", -1.23, 1.88, -2.27], ["As", -1.92, 1.82, 2.36], ["As", -1.92, -1.8, 2.38], ["As", -0.41, -3.75, -0.06], ["As", -0.4, 3.77, -0.07], ["As", 0.99, -1.91, -3.17], ["As", 0.99, 1.93, -3.17], ["Se", -1.05, 0.01, 4.23], ["Se", 2.39, 0.01, 3.75], ["Se", 4.01, -1.89, 0.75], ["Se", 4.0, 1.9, 0.74]], "-4": [["Se", 1.95, 0.19, -1.73], ["Se", 0.4, -1.92, 1.75], ["Se", 0.39, 2.11, 1.61], ["Se", -2.77, 0.06, 1.11], ["Se", -1.69, -1.66, -1.89], ["Se", -1.24, 2.01, -2.09], ["As", -0.47, -3.63, 0.15], ["As", -1.95, -1.67, 2.69], ["As", -1.99, 1.96, 2.46], ["As", 1.03, -1.76, -3.17], ["As", 0.98, 2.08, -3.0], ["As", -0.46, 3.89, 0.11], ["Se", 1.92, -3.57, -1.59], ["Se", 3.92, -1.76, 1.04], ["Se", 2.31, 0.11, 3.91], ["As", -2.38, 0.13, -3.87]]}}}, "notes": {"on all the methods": ["Charges from +2 to −4 were calculated, in a supercell of 50 atoms whose images lie 9.5 Å apart. There, at one mean-value k-point, away from Γ, VASP relaxed 114 defect structures with PBEsol, and then, with r²SCAN+rVV10, the best at each charge that the defect held. A relaxation stops, often at its first step in the second functional, once it is predicted to gain under 4 meV more in the first or 8 meV in the second (16 after its first step), and that gain is counted. One that runs out of steps may have up to 50 meV left. The size correction (after Kumagai and Oba) uses a static permittivity of 13 to 101 by axis. Of the structures in PBEsol, 36 began from random distortions on the reported site, at charges of +1, 0, −1, −2 and −4. Where PBEsol left other forms near the best there, the lowest few were relaxed in r²SCAN+rVV10 too. Last, two in PBEsol began from the best structure of a nearby charge. That stage found no clearly lower state that is counted. Since the first supercell's size can decide between close structures, three more of them, at charges of −1, −2 and −4, were relaxed in r²SCAN+rVV10 in a larger one too. For the charge −4 such a structure lies 0.10 eV (10% of HSE06's gap) below the earlier choice there, and 0.04 eV above it in the first supercell. It takes that one's place in both cells. A structure that was replaced didn't go on to the hybrids, in which it could be the lower. Each of two sites of As had its own search through the charges. The numbers here are for the site As2, on which the defect costs least in r²SCAN+rVV10, to within 0.05 eV, at a charge of 0.", "The levels on the other site are only for information, and are from r²SCAN+rVV10's energies in the first supercell, counted from HSE06's valence-band top. On As1 it costs 0.02 eV more in mid-gap, and has (0/−1) at 0.13 eV; (−1/−2) at 0.15 eV; (−2/−4) at 0.91 eV.", "Only the nearest neighbours are listed, so longer bonds may be left out.", "An element's sites are numbered in the order in which the structure lists them.", "Every value leaves out spin–orbit coupling, which in r²SCAN+rVV10 hardly changes the host's gap.", "The host was relaxed with its symmetry kept. On a coarser k-mesh that both codes took, VASP's gap with the supercell's PAW files differs from our DFT code's in HSE06 by −0.013 eV (−1.2%), and in DD-RSH-CAM by +0.009 eV (+0.9%).", "DD-RSH-CAM's share of exact exchange comes from the electronic permittivity in r²SCAN, and wasn't made self-consistent. Fitted to the screening in the random-phase approximation on r²SCAN's bands, its inverse range is 1.22 Å⁻¹.", "The search can still miss a lower structure. In 91 settled defects of a random sample, twelve further random starting structures at each charge that they held lowered the least energy at some Fermi level by over 0.1 eV in 11, in r²SCAN's first supercell. The median of those falls was 0.4 eV (17% of the gap), and the largest 1.9 eV. Counting unstable charges too, 27 of 424 states fell by over 0.1 eV. This record's values include no such further random structures.", "To scale any error here, 0.1 eV is 9.4% of this crystal's gap in HSE06. The tests and other runs of ours that the methods' notes cite mostly used earlier builds of the programs."], "on r²SCAN+rVV10": ["Aligned by the mean electrostatic potential, HSE06's valence-band top lies 0.15 eV below r²SCAN+rVV10's, and its conduction-band bottom 0.17 eV above r²SCAN+rVV10's, whose gap is 0.74 eV with the supercell's settings. Unless it is said below, a deep level stays put while those edges move, so its depth changes by that edge's shift.", "With r²SCAN+rVV10, VASP also relaxed the states that are stable or nearly so in a larger supercell, of 100 atoms whose images lie 13.7 Å apart, and corrected them likewise. That changed their energies by +0.22 eV at +1, +0.13 eV at 0, +0.17 eV at −1, +0.26 eV at −2 and +0.44 eV at −4. In that cell they and the perfect crystal were last relaxed with four k-points in place of one, which by itself changed their energies by up to 0.06 eV, except that a state with a trapped or a widely spread carrier kept one, and takes that change from a state without it. The results include those changes, while the structures and the relaxation that follows a capture are the first cell's. Any other charge takes the change of the nearest one that was repeated, or of that one's earlier structure where the larger cell chose another. Counting from the valence-band top, and with the structures that the larger cell chose, the first cell alone gave (0/−2) at 0.19 eV; (−2/−4) at 0.84 eV. A still larger cell might move the formation energy by up to as much again, either way.", "The level (−2/−4) takes more than one electron at once, and there the charge −3 lies at most 0.13 eV higher (which is what a free electron adds to the charge of −2), so the size of any negative U isn't known. At a charge of 0 and −1 the hole has a wide orbital made of the band's own states, so that hole's energy is counted from the valence-band top, and moves with it from r²SCAN to HSE06.", "At a charge of −2, it has 4 Se at 2.60 to 2.85 Å, where As had 6 Se at 2.53 to 2.85 Å (of which 2 Se are now 3.19 Å away), and lies 0.5 Å off the site. At a charge of −1, with one unpaired electron and 50% of the atoms' spin on one Ag and two Se, it has 6 Se at 2.57 to 2.96 Å, where As had 6 Se at 2.53 to 2.85 Å. At a charge of 0, with two unpaired electrons and 72% of the atoms' spin on one Ag and six Se, it has 6 Se at 2.65 to 2.77 Å, where As had 6 Se at 2.53 to 2.85 Å. At a charge of −4, it has 6 Se at 2.61 to 3.15 Å, where As had 6 Se at 2.53 to 2.85 Å, and lies 0.5 Å off the site, and 2 As atoms have moved 0.7 to 0.8 Å towards the defect's site.", "The following capture's numbers are only for information, and aren't settled, since a carrier has a wide orbital, which so small a cell confines. At a charge of −1 the defect can capture an electron from the conduction-band bottom, which frees 0.79 eV. The atoms then move, by 4.8 amu^½ Å in mass-weighted distance, and give 0.25 eV to phonons, so the emission peaks at 0.54 eV. Of that relaxation, 0.09 eV is the correction for the cell's size, mostly for the ions' polarisation beyond it. The motion and its forces are only those within the cell. By the forces that set off that motion, the phonons' mean energy is 15 meV, and so the Huang–Rhys factor is 17. That makes the band 0.14 eV wide at half its height in the cold, and 0.27 eV at 300 K. The two states' parabolas cross 0.29 eV up, which is the classical barrier to capture without light. Any error in HSE06's gap passes into these energies.", "Where Ag has a partly filled d or f shell, its levels are less sure, since r²SCAN misplaces such a shell. The spin isn't settled, since in the first supercell, with no unpaired electrons the charge of 0 lies only about 0.06 eV higher than with two. At a charge of +1 the search's last stage found a form 0.3 eV lower in PBEsol. It isn't counted, since it moved atoms too far out for this cell, may have distorted the crystal as a whole, or didn't settle in r²SCAN+rVV10, so such a state isn't ruled out, and the energy and levels at that charge may be off by as much. That near the conduction-band bottom, and at so high a charge, (−2/−4) may not lie in the gap at all, given the error of the correction for the cell's size.", "These numbers aren't settled, and are only for information. With the Fermi level at the valence-band top, the formation energy came out at 1.25 eV at a charge of +1.", "With the Fermi level less than 0.29 eV below the conduction-band bottom its energy is below zero, so it would form until it had pushed the Fermi level back.", "The level (−2/−4) lies inside r²SCAN's own conduction band, and would leave the gap if it moved with that edge to HSE06's. The charge −1 is stable by only 0.02 eV, which is within this method's error, so it may not be stable at all.", "The chemical potentials rest on energies at 0 K in r²SCAN+rVV10, by our DFT code, of the elements, the host and any competing phases, each relaxed within its symmetry and searched for lower magnetic states in small cells. Those phases were picked from lists of known and predicted crystals by earlier calculations and learned potentials' estimates, so one may have been missed. Unmeasured cells that seem to be only the host with a little of the guest weren't counted.", "The potentials depend on a compound of which our lists have no measured structure. If it isn't really so stable, the defect would usually cost less."], "on HSE06": ["Our DFT code then relaxed the perfect cell and six of the defect's structures in HSE06, on the same lattice but without dispersion forces. The perfect cell's atoms moved by up to 0.03 Å, which gained 0.09 eV, and the defect's structures were given the same moves beforehand. The valence-band top and the gap of 1.02 eV are HSE06's by our DFT code for the crystal's own cell, whose atoms were relaxed likewise, but on a k-mesh and with its symmetry kept. That narrowed the gap by 0.04 eV.", "This hybrid lacks a form that a semilocal search found. At a charge of +1 a lower form was found that couldn't be counted, so its energy and levels aren't settled.", "A carrier is widely spread in the hybrid. In so small a cell such a hole's exchange with itself and the size correction tend to make its level too deep, and it may really be shallow.", "At each structure's end our DFT code searched for a lower electronic state, with the net spin free. The atoms were held in that search, so it can miss a state that is lower only once they have moved. For the states that count it found none more than 0.03 eV lower.", "With r²SCAN+rVV10, VASP also relaxed the states that are stable or nearly so in a larger supercell, of 100 atoms whose images lie 13.7 Å apart, and corrected them likewise. That changed their energies by +0.22 eV at +1, +0.13 eV at 0, +0.17 eV at −1, +0.26 eV at −2 and +0.44 eV at −4. In that cell they and the perfect crystal were last relaxed with four k-points in place of one, which by itself changed their energies by up to 0.06 eV, except that a state with a trapped or a widely spread carrier kept one, and takes that change from a state without it. HSE06 wasn't run in that cell, and its energies at those charges are given the same changes. Any other charge takes the change of the nearest one that was repeated, or of that one's earlier structure where the larger cell chose another.", "As the Fermi level rises through the gap, the defect's charge goes from 0 to −1, then −2, then −4. (0/−1) lies 0.08 eV above the valence-band top and 0.94 eV below the conduction-band bottom. (−1/−2) lies 0.21 eV above the valence-band top and 0.81 eV below the conduction-band bottom. (−2/−4) lies 0.99 eV above the valence-band top and 0.03 eV below the conduction-band bottom. It takes more than one electron at once, and there the charge −3 lies at most 0.03 eV higher (which is what a free electron adds to the charge of −2), so the size of any negative U isn't known. No positive state was found to be stable in the gap (though the crossing (+1/0) lies only 0.04 eV inside the valence band).", "Counting from the valence-band top, the study from r²SCAN+rVV10's energies, in HSE06's gap of 1.06 eV on r²SCAN's structure, has (0/−1) at 0.24 eV; (−1/−2) at 0.28 eV; (−2/−4) at 0.93 eV.", "At a charge of −2, it has 4 Se at 2.58 to 2.90 Å, where As had 6 Se at 2.51 to 2.85 Å (of which 2 Se are now 3.29 Å away), and lies 0.6 Å off the site. At a charge of −1, with one unpaired electron and 60% of the atoms' spin on four Se and one Ag, it has 6 Se at 2.57 to 2.98 Å, where As had 6 Se at 2.51 to 2.85 Å. At a charge of 0, with two unpaired electrons and 73% of the atoms' spin on one Ag and six Se, it has 6 Se at 2.64 to 2.78 Å, where As had 6 Se at 2.51 to 2.85 Å. At a charge of −4, it has 5 Se at 2.60 to 3.07 Å, where As had 6 Se at 2.51 to 2.85 Å (of which 1 Se is now 3.26 Å away), and lies 0.7 Å off the site, and 2 As atoms have moved 0.7 to 0.9 Å towards the defect's site.", "The defect's own relaxation in HSE06 gained 0.03 eV at +1, 0.02 eV at 0, 0.07 eV at −1, 0.12 eV at −2 and 0.09 eV at −4. At a charge of −1 a carrier has a wide orbital, which in so small a cell gains up to 0.11 eV too much by exchange with itself, so it may be bound that much less.", "The following capture's numbers are only for information, and aren't settled, since a carrier has a wide orbital, which so small a cell confines. At a charge of −1 the defect can capture an electron from the conduction-band bottom, which frees 0.81 eV. The atoms then move, by 7.6 amu^½ Å in mass-weighted distance, and give 0.29 eV to phonons, so the emission peaks at 0.52 eV. Of that relaxation, 0.10 eV is the correction for the cell's size, mostly for the ions' polarisation beyond it. The motion and its forces are only those within the cell. By the forces that set off that motion, the phonons' mean energy is 14 meV, and so the Huang–Rhys factor is 21. That makes the band 0.15 eV wide at half its height in the cold, and 0.29 eV at 300 K. The two states' parabolas cross 0.23 eV up, which is the classical barrier to capture without light. Any error in HSE06's gap passes into these energies.", "Where Ag has a partly filled d or f shell, its levels are less sure, since its starting structures and spins come from semilocal functionals, and a hybrid too can misplace such a shell. At a charge of +1 the search's last stage found a form 0.3 eV lower in PBEsol. It isn't counted, since it moved atoms too far out for this cell, may have distorted the crystal as a whole, or didn't settle in r²SCAN+rVV10, so such a state isn't ruled out, and the energy and levels at that charge may be off by as much. That near the conduction-band bottom, and at so high a charge, (−2/−4) may not lie in the gap at all, given the error of the correction for the cell's size.", "The charge −1 is stable by only 0.07 eV, which is within this method's error, so it may not be stable at all."], "on DD-RSH-CAM": ["Our DFT code then relaxed the perfect cell and six of the defect's structures in DD-RSH-CAM, on the same lattice but without dispersion forces. The perfect cell's atoms moved by up to 0.02 Å, which gained 0.05 eV, and the defect's structures were given the same moves beforehand. The valence-band top and the gap of 0.94 eV are DD-RSH-CAM's by our DFT code for the crystal's own cell, whose atoms were relaxed likewise, but on a k-mesh and with its symmetry kept. That narrowed the gap by 0.02 eV. DD-RSH-CAM's share of exact exchange falls from 100% at short range to 6% at long range, which is the inverse of the crystal's electronic permittivity, and is half way between at 0.4 Å.", "A carrier is widely spread in the hybrid. In so small a cell such a hole's exchange with itself and the size correction tend to make its level too deep, and it may really be shallow.", "At each structure's end our DFT code searched for a lower electronic state, with the net spin free. The atoms were held in that search, so it can miss a state that is lower only once they have moved. For the states that count it found none more than 0.03 eV lower.", "With r²SCAN+rVV10, VASP also relaxed the states that are stable or nearly so in a larger supercell, of 100 atoms whose images lie 13.7 Å apart, and corrected them likewise. That changed their energies by +0.22 eV at +1, +0.13 eV at 0, +0.17 eV at −1, +0.26 eV at −2 and +0.44 eV at −4. In that cell they and the perfect crystal were last relaxed with four k-points in place of one, which by itself changed their energies by up to 0.06 eV, except that a state with a trapped or a widely spread carrier kept one, and takes that change from a state without it. DD-RSH-CAM wasn't run in that cell, and its energies at those charges are given the same changes. Any other charge takes the change of the nearest one that was repeated, or of that one's earlier structure where the larger cell chose another.", "As the Fermi level rises through the gap, the defect's charge goes from 0 to −1, then −2, then −4. (0/−1) lies 0.06 eV above the valence-band top and 0.87 eV below the conduction-band bottom. (−1/−2) lies 0.24 eV above the valence-band top and 0.69 eV below the conduction-band bottom. (−2/−4) lies 0.92 eV above the valence-band top and 0.01 eV below the conduction-band bottom. It takes more than one electron at once, and there the charge −3 lies at most 0.01 eV higher (which is what a free electron adds to the charge of −2), so the size of any negative U isn't known. No positive state was found to be stable in the gap.", "Counting from the valence-band top, the study from r²SCAN+rVV10's energies, in HSE06's gap of 1.1 eV, has (0/−1) at 0.24 eV; (−1/−2) at 0.28 eV; (−2/−4) at 0.93 eV. That puts (0/−1) 0.82 eV, (−1/−2) 0.79 eV and (−2/−4) 0.13 eV below HSE06's conduction-band bottom.", "At a charge of −2, it has 6 Se at 2.63 to 3.20 Å, where As had 6 Se at 2.52 to 2.84 Å, and lies 0.5 Å off the site. At a charge of −1, with one unpaired electron and 52% of the atoms' spin on four Se and one Ag, it has 6 Se at 2.60 to 3.00 Å, where As had 6 Se at 2.52 to 2.84 Å. At a charge of 0, with two unpaired electrons and 53% of the atoms' spin on six Se and one Ag, it has 6 Se at 2.62 to 2.89 Å, where As had 6 Se at 2.52 to 2.84 Å. At a charge of −4, it has 6 Se at 2.63 to 3.16 Å, where As had 6 Se at 2.52 to 2.84 Å, and lies 0.5 Å off the site, and 2 As atoms have moved 0.7 to 0.8 Å towards the defect's site.", "In DD-RSH-CAM some of the charge is in a band at a charge of +1, so that state is left out.", "The defect's own relaxation in DD-RSH-CAM gained 0.07 eV at 0, 0.07 eV at −1, 0.06 eV at −2 and 0.05 eV at −4. At a charge of 0 and −1 a carrier has a wide orbital, which in so small a cell gains up to 0.10 eV too much by exchange with itself, so it may be bound that much less.", "The following capture's numbers are only for information, and aren't settled, since a carrier has a wide orbital, which so small a cell confines. At a charge of −1 the defect can capture an electron from the conduction-band bottom, which frees 0.69 eV. The atoms then move, by 6.0 amu^½ Å in mass-weighted distance, and give 0.17 eV to phonons, so the emission peaks at 0.52 eV. Of that relaxation, 0.07 eV is the correction for the cell's size, mostly for the ions' polarisation beyond it. The motion and its forces are only those within the cell. By the forces that set off that motion, the phonons' mean energy is 15 meV, and so the Huang–Rhys factor is 11. That makes the band 0.12 eV wide at half its height in the cold, and 0.23 eV at 300 K. The two states' parabolas cross 0.40 eV up, which is the classical barrier to capture without light. Any error in DD-RSH-CAM's gap passes into these energies.", "Where Ag has a partly filled d or f shell, its levels are less sure, since its starting structures and spins come from semilocal functionals, and a hybrid too can misplace such a shell. At a charge of +1 the search's last stage found a form 0.3 eV lower in PBEsol. It isn't counted, since it moved atoms too far out for this cell, may have distorted the crystal as a whole, or didn't settle in r²SCAN+rVV10, so such a state isn't ruled out, and the energy and levels at that charge may be off by as much. That near the conduction-band bottom, and at so high a charge, (−2/−4) may not lie in the gap at all, given the error of the correction for the cell's size.", "These further numbers aren't settled. A state at a charge of +1 isn't counted, since some of the charge is in a band. If it is counted, then by DD-RSH-CAM's own states, at +1, 0, −1, −2 and −4, (+1/0) lies 0.00 eV above the valence-band top. The energy of so spread a hole depends on the cell. At its one k-point, the perfect crystal's highest filled level lies 0.16 eV below the valence-band top, and the hole gains up to 0.10 eV by exchange with itself.", "The charge −1 is stable by only 0.09 eV, which is within this method's error, so it may not be stable at all."]}, "run_times": ["HSE06 single point, with a search for lower states, in our DFT code, 2 runs (50 atoms): 91 to 201 s each on 8 vCPUs (AMD EPYC, Intel Xeon).", "HSE06 relaxation, with a search for lower states, in our DFT code, 8 runs (50 atoms): 228 to 2,352 s each on 8 vCPUs (AMD EPYC, Intel Xeon).", "HSE06 band edges of the host in our DFT code, 2 runs (10 atoms): 59 to 85 s each on 16 vCPUs (Intel Xeon).", "HSE06 relaxation of the host's own cell in our DFT code (10 atoms): 69 s on 8 vCPUs (AMD EPYC).", "DD-RSH-CAM single point, with a search for lower states, in our DFT code, 2 runs (50 atoms): 110 to 426 s each on 8 vCPUs (AMD EPYC, Intel Xeon).", "DD-RSH-CAM relaxation, with a search for lower states, in our DFT code, 7 runs (50 atoms): 366 to 2,478 s each on 8 vCPUs (AMD EPYC, Intel Xeon).", "DD-RSH-CAM band edges of the host in our DFT code, 2 runs (10 atoms): 74 to 125 s each on 16 vCPUs (Intel Xeon).", "DD-RSH-CAM relaxation of the host's own cell in our DFT code (10 atoms): 66 s on 8 vCPUs (AMD EPYC).", "HSE06 single point of a reference in our DFT code, 2 runs (1 to 2 atoms): 9 to 73 s each on 8 vCPUs (AMD EPYC, Intel Xeon).", "r²SCAN+rVV10 single point, with a search for lower states, in our DFT code, 5 runs (50 atoms): 43 to 175 s each on 8 vCPUs (AMD EPYC).", "r²SCAN+rVV10 single point of a reference in our DFT code, 2 runs (1 to 2 atoms): 4 to 7 s each on 8 vCPUs (AMD EPYC, Intel Xeon)."]}